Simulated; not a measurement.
{"formula": "YPd3Ga2", "space_group": "P6/mmm", "property": "orbital make-up of the electronic states", "method": {"name": "r²SCAN, with Löwdin's projections of the states", "program": "our DFT code", "known_error": "In our tests on 61 crystals, our DFT code and VASP agreed within 0.05 eV on a centre and 1 point on a share nine times in ten, but another choice of orbitals often changes a share by 10 to 60% of itself, and typically moves a centre by 0.1 eV, or by 0.3 for an early metal's d and 0.7 for a metal's p."}, "notes": ["Our DFT code projects the states on free atoms' orbitals, made orthogonal by Löwdin's method, and our own script averages over energy, so counts and shares are approximate.", "A shell's centre is the mean energy of the middle 80% of its filled states, over all its element's atoms, and its marks are the means around their 10% and 90% points. Its count includes its share of the bonds, so a formally empty shell has one too.", "Energies are from the Fermi level, and states are counted down to −12 eV, or −17 for Y 4d, Ga 4s and Ga 4p. A shell may have gaps between its marks, so its centre is a mean and needn't be a level. Weight in a distant band can pull a mark far out, and the centre too.", "Densities of states are of both spins, and are converged to about 5%, except beside narrow peaks and in dips. Those at the Fermi level are averaged over about 0.1 eV, so beside a steep edge they take in its tail.", "The rest of the states lies in shells that aren't named, such as most elements' outer s, or in no orbital, as between the atoms. Most metals' empty p shells aren't projected on, so their neighbours' counts and shares take in part of that weight.", "The d shell of Y is wide enough to take in part of the neighbours' states, so its weight in the filled states and at the Fermi level can be too high."], "structure": {"cell": {"a": 5.533, "c": 3.957}, "sites": [["Y", "1a", 0, 0, 0], ["Pd", "3g", 0.5, 0, 0.5], ["Ga", "2c", "1/3", "2/3", 0]], "relaxed_in": "r²SCAN", "starting_structure": "a calculated one from the Alexandria database"}, "values": {"filled_shells": {"Y 4d": {"electrons_per_atom": 1.8, "centre_eV": -2.66, "lower_mark_eV": -6.7, "upper_mark_eV": -0.2}, "Pd 4d": {"electrons_per_atom": 9.2, "centre_eV": -3.7, "lower_mark_eV": -5.4, "upper_mark_eV": -2.2}, "Ga 4s": {"electrons_per_atom": 1.1, "centre_eV": -7.25, "lower_mark_eV": -9.3, "upper_mark_eV": -2.2}, "Ga 4p": {"electrons_per_atom": 2.2, "centre_eV": -3.6, "lower_mark_eV": -6.7, "upper_mark_eV": -0.7}}, "states_at_the_fermi_level_per_eV_per_atom": 0.53, "mean_states_per_eV_per_atom_in_ranges_from_the_fermi_level": {"−1.5 to 0 eV": 0.37, "−0.3 to 0 eV": 0.45, "0 to 0.3 eV": 0.67, "0 to 1.5 eV": 0.58}, "shares_at_the_fermi_level_percent": {"Ga 4p": 28, "Y 4d": 27, "Pd 4d": 26, "Ga 4s": 2, "the rest": 17}, "states_at_the_fermi_level_per_eV_per_atom_of_its_element": {"Y 4d": 0.84, "Pd 4d": 0.28, "Ga 4s": 0.039, "Ga 4p": 0.44}}, "ground_state": {"method": "r²SCAN", "program": "our DFT code", "energy_above_hull_meV_per_atom": 49, "magnetic_order": "none"}, "notes_on_the_results": {"notes": ["Within 1.5 eV of the Fermi level the density of states, per eV and atom and averaged over about 0.1 eV, is highest (0.84) at +0.65 eV. It stays above half of that from −0.23 to +1.18 eV. Within 1.5 eV of the Fermi level it is lowest (0.20) at −0.45 eV.", "The remaining notes are on the crystal's structure and ground state.", "The crystal lies 49 meV per atom above another structure of this formula, one from Alexandria in space group P6_3/mmc."]}, "run_times": {"this_property": ["Our DFT code, r²SCAN single point with density of states (6 atoms, 576 k-points, 3,332-point k-mesh for the density of states): 51 s on 4 vCPUs (Intel Xeon)."]}}